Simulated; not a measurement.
{"formula": "BaRhTeO6", "space_group": "P312", "property": "band gap", "method": {"name": "HSE06, without phonons or spin–orbit coupling", "program": "dft", "known_error": "In our one test on a magnet of a 4d or 5d metal HSE06's gap was about 2 eV wider than the measured one, and in 44 magnetic insulators of 3d metals it missed by 0.7 eV on average."}, "notes": ["Whether the gap is direct is judged in the zone of the magnetic cell, which is 4 times as large as the crystal's primitive cell and folds its bands.", "Spin–orbit coupling, which is left out, may change this gap.", "An atomic sphere holds only a third to three quarters of a 4d or 5d ion's spin.", "The remaining notes are on the crystal's structure and ground state.", "The magnetic orders were compared without spin–orbit coupling, which is strong on Rh, and can change which is lowest.", "r²SCAN can choose the wrong magnetic order, or give one to a crystal that really has none."], "caution": "The crystal's structure or ground state is in some doubt; see the notes after the results.", "values": {"band_gap_eV": 2.1, "gap_type": "direct", "least_direct_gap_eV": 2.1, "band_gap_with_spin_orbit_eV": null, "sizes_of_the_largest_moments_within_atomic_spheres_μB": {"Rh": 0.54, "O": 0.12}}, "structure": {"cell": {"a": 5.238, "c": 5.807}, "sites": [["Ba", "1a", 0, 0, 0], ["Rh", "1d", "1/3", "2/3", 0.5], ["Te", "1f", "2/3", "1/3", 0.5], ["O", "6l", 0.3844, 0.0073, 0.6891]], "relaxed_in": "r²SCAN", "starting_structure": "a calculated one from the Alexandria database"}, "ground_state": {"method": "r²SCAN", "program": "dft", "energy_above_hull_meV_per_atom": 7, "band_gap_eV": 0.63, "band_gap_with_spin_orbit_eV": 0.62, "magnetic_order": "antiferromagnetic", "kind_of_order_is_decided_in_this_method": false}, "notes_on_the_results": {"notes": ["HSE06 with spin–orbit coupling isn't set up here for magnets. The change that the coupling makes in r²SCAN would leave a gap of 2.09 eV, but what it does to this partly filled shell there needn't hold in HSE06.", "The remaining notes are on the crystal's structure and ground state.", "The magnetic order is undecided, since the lowest states are too close to rank with confidence.", "The gap depends on the order: in r²SCAN and on the same k-points, another state, with a net moment of 1.0 μB per formula unit, has a gap that is 0.19 eV narrower.", "In its magnetic order, a distortion strains the crystal by up to 0.8% and shifts atoms by up to 0.07 Å, which is averaged out in the structure that is given."]}, "run_times": {"this_property": ["HSE06 single point with band energies (36 atoms, 16 k-points, bands at 5 k-points, spin-polarised): 2.8 min on 32 vCPUs (AMD EPYC)."]}}